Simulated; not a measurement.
{"formula": "CaCuScTe3", "space_group": "Pnma", "property": "refractive index and optical absorption", "method": {"name": "r²SCAN+rVV10 by independent particles, moved to HSE06's gap, without excitons, local fields, phonons or spin–orbit coupling", "program": "dft", "known_error": "In our tests on 54 crystals with direct gaps over 1.2 eV, it missed the refractive index measured below the gap by 3% on average, while Abbe numbers were about a quarter too high, and absorption near the edge was often only half the measured."}, "notes": ["If p, d or f levels of Te form a band edge, spin–orbit coupling mixes them, which can brighten a weak or forbidden transition, though not one that parity forbids, and can shrink the spread between polarisations.", "The onsets share the error of HSE06's gap. In our tests on 80 compounds of Cu or Ag, HSE06 missed the measured gap by 0.35 eV on average, and was usually too narrow.", "The remaining notes are on the crystal's structure and ground state.", "r²SCAN+rVV10 puts Cu's and Ag's filled d levels too high, so such a compound's gap is typically 0.6 to 1.1 eV too narrow, and can close.", "With spin–orbit coupling a gap in r²SCAN+rVV10 is usually too narrow, so it needn't be nearer the real one than the gap without."], "caution": "Some of these results are doubtful; see the notes after them.", "values": {"refractive_index_at_long_wavelengths": 3.06, "electronic_permittivity": 9.39, "refractive_index_at_589_nm": 3.89, "refractive_index_at_589_nm_by_polarisation": {"along a": 3.5, "along b": 3.9, "along c": 4.23}, "birefringence_at_long_wavelengths": 0.186, "birefringence_at_589_nm": 0.735, "abbe_number": null, "onset_of_direct_absorption_at_1_per_μm_eV": 1.42, "onset_above_band_gap_eV": 0.43, "onset_of_direct_absorption_at_10_per_μm_eV": 2.2, "direct_absorption_at_589_nm_per_μm": 5.2, "efficiency_of_an_ideal_solar_cell_0.5_μm_thick_by_direct_absorption_percent": 20.7}, "structure": {"cell": {"a": 13.859, "b": 4.132, "c": 11.193}, "sites": [["Ca", "4c", 0.2145, 0.25, 0.0517], ["Cu", "4c", 0.4939, 0.25, 0.5789], ["Sc", "4c", 0.0086, 0.25, 0.329], ["Te", "4c", 0.1117, 0.25, 0.56], ["Te", "4c", 0.3595, 0.25, 0.7486], ["Te", "4c", 0.3891, 0.25, 0.3803]], "relaxed_in": "r²SCAN+rVV10", "starting_structure": "a calculated one from the Open Quantum Materials Database"}, "ground_state": {"method": "r²SCAN+rVV10", "program": "dft", "energy_above_hull_meV_per_atom": 5, "magnetic_order": "none"}, "notes_on_the_results": {"notes": ["Every transition is moved up by 0.49 eV, which makes the least direct gap 0.99 eV, as in HSE06. That is also its band gap.", "The transition across r²SCAN+rVV10's least direct gap, at Γ, is forbidden or nearly so: its Kane energy 2|p|²/m is under 0.01 eV. The first transition at that point whose mean Kane energy is 1 eV or more lies 1.30 eV higher.", "Direct absorption that is under 1 per μm, but can still matter in a thick piece, begins at the least direct gap of 0.99 eV.", "Some polarisation reaches 1 per μm at 1.25 eV, and at 1.68 eV all of them do, a spread of 0.43 eV. By axis, it is first reached at 1.68 eV along a, 1.25 eV along b and 1.53 eV along c. In between, the strongest absorption falls back to 1.7 per μm, at 1.34 eV.", "Up to 8 eV, the mean ε₂, smoothed by 0.1 eV, has peaks of 9.6 at 2.8 eV, 11 at 4.3 eV and 10 at 5.1 eV.", "Light of 589 nm lies above the direct gap, so the index there is the real part of a complex one, which we haven't tested and which can change fast with the wavelength. The mean index rises by 0.2155 from 656 to 486 nm, for an Abbe number of 13.5, which doesn't count, since the crystal absorbs at or near those wavelengths.", "Sunlight (AM1.5G) offers 48.8 mA/cm² above the band gap of 0.99 eV, of which a film 500 nm thick on a mirror, with no reflection at its front, absorbs 32.6. With only the radiative loss of a perfect absorber with that gap, a film's efficiency would be 20.7%.", "Spin–orbit coupling, which is left out, narrows the least direct gap by 0.19 eV, and may move the onsets by as much. The absorption at 589 nm could then be much stronger.", "The remaining notes are on the crystal's structure and ground state.", "The ground state's band edges weren't searched for again with spin–orbit coupling, so its gap with that may be too wide."]}, "run_times": {"this_property": ["HSE06 single point with band energies (24 atoms, 24 k-points, bands at 3 k-points): 45 s on 32 vCPUs (Intel Xeon).", "HSE06 single point (24 atoms, 24 k-points): 45 s on 32 vCPUs (Intel Xeon).", "r²SCAN+rVV10 single point with independent-particle optics (24 atoms, 60 k-points, 30-point k-mesh for the optics, 331 bands, k·p interpolation between the k-points): 1.9 min on 16 vCPUs (Intel Xeon).", "r²SCAN+rVV10 single point with independent-particle optics (24 atoms, 60 k-points, 1 k-point for the optics, 77 empty bands): 52 s on 16 vCPUs (Intel Xeon).", "Together these used 93 vCPU-minutes."]}}